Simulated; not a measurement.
{"formula": "SrTiO3", "space_group": "R-3c", "property": "large polarons", "method": {"name": "r²SCAN, by Fröhlich's model and Feynman's solution of it, from the band masses, the Born charges and the vibrations at Γ", "program": "dft", "known_error": "In our tests on six simple semiconductors and halides, the electrons' coupling lay within 20% of the value that follows from measurements in five (listed by Devreese, arXiv:cond-mat/0004497) and was half of it in CuCl (whose measured phonon we took from memory), and holes, edges of d or f bands and compounds of Pb, Bi or Po weren't tested."}, "notes": ["Masses are in electron masses, at the polar phonons' energy from each band edge, and α is the Fröhlich coupling. The model leaves out short-range forces, which can trap a carrier whatever its α.", "The remaining notes are on the crystal's structure and ground state.", "The gap in r²SCAN is typically 20 to 30% too narrow, by our tests."], "caution": "Some of these results are doubtful; see the notes after them.", "structure": {"cell": {"a": 5.526, "c": 13.518}, "sites": [["Sr", "6a", 0, 0, 0.25], ["Ti", "6b", 0, 0, 0], ["O", "18e", 0.4815, 0, 0.25]], "relaxed_in": "r²SCAN", "starting_structure": "a calculated one from the Open Quantum Materials Database"}, "values": {"electron_frohlich_coupling": null, "electron_polaron_binding_meV": null, "electron_polaron_mass_m_e": null, "hole_frohlich_coupling": null, "hole_polaron_binding_meV": null, "hole_polaron_mass_m_e": null, "mean_longitudinal_polar_phonon_meV": null}, "ground_state": {"method": "r²SCAN", "program": "dft", "energy_above_hull_meV_per_atom": 0, "magnetic_order": "none"}, "notes_on_the_results": {"notes": ["A vibration at Γ is imaginary, at 92i cm⁻¹, so the crystal would distort. That vibration's kinetic energy is 66% O and 30% Ti.", "ε∞ is 5.65. What follows is for the undistorted crystal, and leaves out any vibration that stays imaginary with the long wave's own field. By the others, 1/ε∞ − 1/ε₀, as a mean over directions, is 0.180, which is over 1/ε∞, as it can be only in an unstable crystal. The longitudinal polar modes that screen most lie between 58 and 95 meV. Of all this, only ε∞ counts as a value.", "Electrons, at Γ: the conductivity mass is 0.74, and α uses ⟨√m⟩² = 0.81, over 3 bands. Summed over the polar modes, α is 2.04, and with a mean phonon of 87 meV the length √(ħ/2mω) is 7.4 Å. The polaron is bound by 182 meV, and its mass is 1.1. The bands' mixing, which is left out, would make the polaron heavier. By direction and band, the masses run from about 0.45 to 3.9 or more, so one mass stands for them only roughly. None of these numbers for the electrons counts as a value, since the crystal would distort.", "Holes, at Γ: the conductivity mass is 2.1, and α uses ⟨√m⟩² = 2.0, over 3 bands. Summed over the polar modes, α is 3.23, and with a mean phonon of 87 meV the length √(ħ/2mω) is 4.6 Å. The polaron is bound by 294 meV, and its mass is 4.2. The bands' mixing, which is left out, would make the polaron heavier. By direction and band, the masses run from about 0.95 to 12 or more, so one mass stands for them only roughly. So heavy a carrier, with so short a length, may really be a small polaron, which this model doesn't describe. At 0.80 Å⁻¹ from this edge the band is still within 0.05 eV of it, where even the heaviest fitted mass would put it 0.20 eV away. So these carriers are heavier along that way than the model takes them to be, and their values are rough. None of these numbers for the holes counts as a value, since the crystal would distort."]}, "run_times": {"this_property": ["r²SCAN DFPT Γ-point phonons, permittivity and Born charges with their ground state (10 atoms, 5×5×5 k-mesh, further k-points of its own for the field's response): 19 s on 16 vCPUs (AMD EPYC).", "r²SCAN single point with band energies (10 atoms, 4×4×4 k-mesh, bands at 56 k-points): 7 s on 4 vCPUs (AMD EPYC).", "Together these used 5.5 vCPU-minutes."]}}